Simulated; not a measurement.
{"formula": "CaPdScO4", "space_group": "C2/c", "property": "refractive index and optical absorption", "method": {"name": "r²SCAN by independent particles, moved to HSE06's gap, without excitons, local fields, phonons or spin–orbit coupling", "program": "dft", "known_error": "We have no test on magnets, and in our tests on 54 other crystals with direct gaps over 1.2 eV, it missed the refractive index measured below the gap by 3% on average."}, "notes": ["The onsets share the error of HSE06's gap. In our one test on a magnet of a 4d or 5d metal HSE06's gap was about 2 eV wider than the measured one, and in 44 magnetic insulators of 3d metals it missed by 0.7 eV on average.", "Coordinates of k are in the reciprocal axes of the conventional cell.", "The remaining notes are on the crystal's structure and ground state.", "r²SCAN can choose the wrong magnetic order, or give one to a crystal that really has none."], "caution": "Some of these results are doubtful; see the notes after them.", "values": {"refractive_index_at_long_wavelengths": 2.36, "electronic_permittivity": 5.56, "refractive_index_at_589_nm": 2.81, "refractive_index_at_589_nm_by_polarisation": {"at 6° from c": 2.28, "along b": 2.37, "nearly perpendicular to the bc plane": 3.58}, "birefringence_at_long_wavelengths": 0.539, "birefringence_at_589_nm": 1.3, "abbe_number": null, "onset_of_direct_absorption_at_1_per_μm_eV": 2.25, "onset_above_band_gap_eV": 0.25, "onset_of_direct_absorption_at_10_per_μm_eV": 2.3, "direct_absorption_at_589_nm_per_μm": 0, "efficiency_of_an_ideal_solar_cell_0.5_μm_thick_by_direct_absorption_percent": 13.9}, "structure": {"cell": {"a": 9.493, "b": 7.536, "c": 6.576, "beta": 131.33}, "sites": [["Ca", "4e", 0, 0.4241, 0.25], ["Pd", "4c", 0.25, 0.25, 0], ["Sc", "4a", 0, 0, 0], ["O", "8f", 0.0181, 0.278, 0.9652], ["O", "8f", 0.1891, 0.0131, 0.4316]], "relaxed_in": "r²SCAN", "starting_structure": "a calculated one from the Alexandria database"}, "ground_state": {"method": "r²SCAN", "program": "dft", "energy_above_hull_meV_per_atom": 91, "magnetic_order": "antiferromagnetic"}, "notes_on_the_results": {"notes": ["Every transition is moved up by 1.27 eV, which makes the least direct gap 2.24 eV, as in HSE06. The band gap in HSE06 is 2.01 eV, and without phonons nothing is absorbed between the two.", "The transition across r²SCAN's least direct gap, at a point near k = (0.13, 0.88, −0.13), is weak: its Kane energy 2|p|²/m is 0.02 eV, as a mean over polarisations. No transition at that point up to 3.0 eV higher has a mean Kane energy of 1 eV. But absorption is strong just above that gap, so the transition across the least direct gap doesn't describe the edge.", "The polarisations' onsets lie close together: their spread, from where one reaches 1 per μm to where all do, is 0.02 eV.", "Up to 9 eV, the mean ε₂, smoothed by 0.1 eV, has peaks of 5.4 at 2.4 eV, 6.2 at 3.4 eV and 5.4 at 6.3 eV.", "The mean index doesn't rise from 656 nm to 486, where it is 2.62 and 1.83, so it has no Abbe number.", "Sunlight (AM1.5G) offers 14.5 mA/cm² above the band gap of 2.01 eV, of which a film 500 nm thick on a mirror, with no reflection at its front, absorbs 8.9 by direct transitions. With only the radiative loss of a perfect absorber with that gap, a film's efficiency would be 13.9%. That is as uncertain as the absorption near the edge.", "The shift exceeds the gap that it corrects, so the strength of the absorption near the edge is uncertain. Where that absorption is strong, the index is uncertain too, even at long wavelengths. In a magnet one shift for all transitions is crude, and those within an ion's own shell, which colour many such crystals, are missing.", "The remaining notes are on the crystal's structure and ground state.", "The crystal's relaxation began in space group Imma with 14 atoms in the primitive cell, and didn't keep that symmetry.", "Without a U, the gap in r²SCAN of a compound with moments on an open d shell can be several times too narrow."]}, "run_times": {"this_property": ["HSE06 single point with band energies (14 atoms, 45 k-points, bands at 10 k-points, spin-polarised): 42 s on 16 vCPUs (AMD EPYC).", "r²SCAN single point with independent-particle optics (14 atoms, 6×6×6 k-mesh, 133 bands, k·p interpolation between the k-points, spin-polarised): 69 s on 16 vCPUs (AMD EPYC).", "r²SCAN single point with independent-particle optics (14 atoms, 6×6×6 k-mesh, 1 k-point for the optics, 49 empty bands, spin-polarised): 47 s on 16 vCPUs (AMD EPYC).", "Together these used 42 vCPU-minutes."]}}